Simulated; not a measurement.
{"formula": "Ba3ZnPu2O9", "space_group": "P-3m1", "property": "effective masses", "method": {"name": "r²SCAN without spin–orbit coupling or phonons, as the bare bands' conductivity masses, averaged over each edge's carriers at 300 K", "program": "The DFT code and BoltzTraP2 26.3.1"}, "notes": ["A carrier's mass is the harmonic mean over directions.", "The distance to the next band is the least at one k-point, among the states within 0.1 eV of the edge.", "The moments are held in their order, which a real crystal may have lost at 300 K. Another order, even of nearly the same energy, can halve or double a heavy mass.", "Values are capped at 50 mₑ. A heavier mass is only rough, and the interpolation's noise can make it far too light.", "In reality an actinide's 5f bands are much changed by spin–orbit coupling and by correlation, which are left out, so the figures for any edge that is made of them are only a rough guide.", "The remaining notes are on the crystal's structure and ground state.", "A partly filled 5f shell has several states in r²SCAN, and a calculation can end in one that is up to 0.1 eV per atom above the lowest, with another gap and another ranking of the magnetic orders.", "r²SCAN puts the filled 5f levels of plutonium too high and the empty ones too low, so the real gap may be much wider than r²SCAN's, as it was by 1.5 to 2 eV in our tests of three dioxides.", "r²SCAN can choose the wrong magnetic order, or give one to a crystal that really has none."], "caution": "Some of these results are doubtful; see the notes after them.", "values": {"electron_mass_mₑ": 30, "electron_masses_by_direction_mₑ": {"in the ab plane": 20, "along c": "over 50"}, "electron_density_of_states_mass_mₑ": 25, "effective_density_of_conduction_states_at_300_K_per_cm3": 3.1e+21, "distance_to_the_next_conduction_band_of_its_spin_eV": 0.0, "hole_mass_mₑ": 11, "hole_masses_by_direction_mₑ": {"in the ab plane": 7.9, "along c": "over 50"}, "hole_density_of_states_mass_mₑ": 12, "effective_density_of_valence_states_at_300_K_per_cm3": 9.9e+20, "distance_to_the_next_valence_band_of_its_spin_eV": 0.01}, "structure": {"cell": {"a": 5.994, "c": 7.395}, "sites": [["Ba", "1a", 0, 0, 0], ["Ba", "2d", "1/3", "2/3", 0.3462], ["Zn", "1b", 0, 0, 0.5], ["Pu", "2d", "1/3", "2/3", 0.8232], ["O", "3e", 0.5, 0, 0], ["O", "6i", 0.1673, 0.8327, 0.6661]], "relaxed_in": "r²SCAN", "starting_structure": "a calculated one from the Alexandria database"}, "ground_state": {"method": "r²SCAN", "program": "dft", "energy_above_hull_meV_per_atom": 10, "magnetic_order": "antiferromagnetic"}, "notes_on_the_results": {"notes": ["Electrons: 20.0 mₑ in the ab plane and 13000 along c, with a harmonic mean of 29.9. Their density-of-states mass, with all bands and valleys, is 24.6 mₑ. Two bands of one spin meet at the edge, to within 5 meV.", "Holes: 7.90 mₑ in the ab plane and 81 along c, with a harmonic mean of 11.3. Their density-of-states mass, with all bands and valleys, is 11.6 mₑ. At the edge's own wavevector, the next band of its spin lies 0.09 eV lower. Among the states within 0.1 eV of the edge, that vertical distance falls to about 0.01 eV.", "The gap of these bands, 1.08 eV, is well under HSE06's, 2.93, so their edges may be other states than the real ones, or have other shapes.", "The magnetic cell is twice as large as the crystal's primitive cell. That folds the bands, so the next band can be the same one, brought from another wavevector.", "The remaining notes are on the crystal's structure and ground state.", "The ground state's moments on plutonium are the spins alone, without the orbital moments that spin–orbit coupling brings. The real moments on plutonium, and their order, may be quite different, or they may vanish."], "on_the_method": {"known_error": "We have no test on magnets or on bands as narrow as its electrons' and holes', whose masses depend strongly on the functional, and whose real carriers often hop as small polarons."}}, "run_times": {"this_property": ["r²SCAN single point with band energies, 5 runs (30 atoms, 144 k-points, spin-polarised): from 30 s (bands at 19 k-points) to 6.0 min (bands at 320 k-points) on 16 vCPUs, summing to 13 min.", "BoltzTraP2, band interpolation and Boltzmann transport (30 atoms, 18 bands, 111 irreducible k-points): 5 s on 4 vCPUs (AMD EPYC).", "Together these used 3.5 vCPU-hours."]}}